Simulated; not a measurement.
{"formula": "Y2CoRh", "space_group": "P4/mmm", "property": "optical response and colour of a metal", "method": {"name": "r²SCAN", "program": "dft", "known_error": "In our tests on 21 metals, its reflectance near 633 nm missed the measured one by 4 percentage points in the median, but by 19 to 28 in copper, TiN and AuAl₂, and in an earlier test by 38 in VN."}, "notes": ["The spectrum is that of independent particles, without local fields or spin–orbit coupling. The free electrons' damping isn't calculated, but taken as 0.1 eV. The transitions between bands are smeared by 0.1 eV, and their lifetimes, which would smooth peaks and dips, are left out.", "A reflectance is a flat surface's at normal incidence, and the colour is that of its mirror reflection in daylight. They and ε are means over polarisations. The film is free-standing and has that mean ε, and the sunlight is AM1.5G. The sphere is far smaller than the wavelength, and a value for a range is a mean over photon energy.", "These are the figures of the magnetic order that is given, and can change much with that order. The plasma energy and colour can be far off if the moments are false.", "The lowest plasmon is taken as the first energy at which ε₁ rises through zero with an ε₂ under 2, or under 5 if that zero is sharp. The strongest peak of energy loss can lie far higher. Over 8 eV ε₁ often grazes zero, so the plasmon can be many eV wide, and another zero could have counted. Its energy hasn't been tested against measurement.", "The remaining notes are on the crystal's structure and ground state.", "r²SCAN puts the magnetic metals Cr, Fe and Co too low in energy beside many of their compounds, so one that has been made can seem unstable, most of all where that element is among its competing phases.", "r²SCAN can give a metal moments that are too large, or that the real one lacks, and can choose the wrong order."], "values": {"unscreened_plasma_energy_of_free_electrons_eV": 3.53, "least_unscreened_plasma_energy_over_polarisations_eV": 3.27, "polarisation_of_plasmon_and_onset": "along c", "lowest_plasmon_eV": 10.54, "interband_onset_eV": null, "reflectance_percent": {"450 nm": 48, "550 nm": 47, "633 nm": 47, "650 nm": 47}, "permittivity_at_633_nm": {"ε1": 2.1, "ε2": 15}, "interband_ε2": {"0.5 eV": 46, "0.75 eV": 33, "1 eV": 30, "1.25 eV": 27, "1.5 eV": 21, "2 eV": 15, "3 eV": 13, "5 eV": 8.2}, "colour_CIELAB": {"L*": 74, "a*": 1, "b*": -1, "C*": 1}, "sunlight_absorbed_by_an_opaque_piece_percent": 46, "daylight_through_a_10_nm_film_percent": 29, "width_of_hyperbolic_range_eV": 0.0, "absorption_of_a_small_sphere_in_water_um2_per_um3": {"400 to 700 nm": 16, "700 to 1350 nm": 6.4}, "mean_interband_ε2_from_800_to_2500_nm": 30}, "structure": {"cell": {"a": 3.401, "c": 6.819}, "sites": [["Y", "2g", 0, 0, 0.2481], ["Co", "1c", 0.5, 0.5, 0], ["Rh", "1d", 0.5, 0.5, 0.5]], "relaxed_in": "r²SCAN", "starting_structure": "a calculated one from the Alexandria database"}, "ground_state": {"method": "r²SCAN", "program": "dft", "energy_above_hull_meV_per_atom": 48, "magnetic_order": "ferrimagnetic"}, "notes_on_the_results": {"notes": ["The free electrons' plasma energy is 3.53 eV (3.3 across c and 4.0 along c). The plasmon is given for light polarised along c, where the crystal conducts best. That polarisation's ε₁ first rises through zero at 0.66 eV, but with an ε₂ of 28 that is too damped to count as a plasmon. The lowest zero that is sharp, or has little loss, is the plasmon at 10.54 eV.", "For light polarised along c, the ε₂ of the transitions between bands is already over 1 at 0.3 eV, the lowest energy that is looked at, so no onset is given. A clear window, in which it stays under 1 just above the plasmon, is looked for only where the plasmon lies under 5 eV.", "At 633 nm, depending on the polarisation, it reflects 46% across c and 50% along c, a contrast of 4 points.", "The absorption of a small sphere of it in water has no strong, clear peak between 0.5 and 5 eV, but rises to 60 μm² per μm³ by 5 eV. The sphere's plasmon needs ε₁ near −3.5 and a small ε₂.", "From 0.66 eV to 1.78 eV, ε₁ is negative for one polarisation and positive for another, and that is the widest of several such stretches. But to count as hyperbolic it has to be larger in size than ε₂ in both, and no such range is 0.05 eV wide. Within that stretch it comes nearest at 0.77 eV, where ε is −11 + 38i across c and 4.5 + 32i along c."]}, "run_times": {"this_property": ["r²SCAN single point with independent-particle optics (4 atoms, 2,700 k-points, 1,350-point k-mesh for the optics, 74 bands, k·p interpolation between the k-points, spin-polarised): 92 s on 4 vCPUs (AMD EPYC)."]}}